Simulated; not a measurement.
{"formula": "CaTiV(PO4)3", "space_group": "Cc", "property": "effective masses", "method": {"name": "r²SCAN+U without spin–orbit coupling or phonons, as the bare bands' conductivity masses, averaged over each edge's carriers at 300 K", "program": "The DFT code and BoltzTraP2 26.3.1"}, "notes": ["A carrier's mass is the harmonic mean over directions.", "The distance to the next band is the least at one k-point, among the states within 0.1 eV of the edge.", "A density-of-states mass is that of one band with both spins which would hold as many carriers.", "The moments are held in their order, which a real crystal may have lost at 300 K. Another order, even of nearly the same energy, can halve or double a heavy mass.", "These masses can depend strongly on the U, and with the same U two codes differed by a quarter in one of our tests. Real carriers in such a crystal may hop as small polarons, which are left out.", "Coordinates of k are in the reciprocal axes of the conventional cell.", "The remaining notes are on the crystal's structure and ground state.", "The crystal's structure is within 0.1 Å of space group R3c.", "In our tests on oxides, the gap in r²SCAN with a U missed measured ones by 0.5 eV on average, and was about as often too wide as too narrow.", "r²SCAN+U can choose the wrong magnetic order, or give one to a crystal that really has none.", "With a U, an order of the d orbitals can distort a crystal far more than it really does."], "caution": "Some of these results are doubtful; see the notes after them.", "structure": {"cell": {"a": 14.826, "b": 8.589, "c": 8.78, "beta": 124.33}, "sites": [["Ca", "4a", 0, 0.2497, 0], ["Ti", "4a", 0.1497, 0.2501, 0.4466], ["V", "4a", 0.3581, 0.2494, 0.071], ["P", "4a", 0.1091, 0.1032, 0.7571], ["P", "4a", 0.2524, 0.4599, 0.2569], ["P", "4a", 0.3997, 0.1068, 0.7604], ["O", "4a", 0.0138, 0.1747, 0.755], ["O", "4a", 0.1008, 0.0763, 0.256], ["O", "4a", 0.1031, 0.1449, 0.5799], ["O", "4a", 0.166, 0.3583, 0.2564], ["O", "4a", 0.1869, 0.4379, 0.581], ["O", "4a", 0.2135, 0.159, 0.9293], ["O", "4a", 0.2923, 0.1668, 0.5848], ["O", "4a", 0.3185, 0.4448, 0.9296], ["O", "4a", 0.3316, 0.3513, 0.2485], ["O", "4a", 0.4077, 0.1463, 0.9353], ["O", "4a", 0.4102, 0.0695, 0.2564], ["O", "4a", 0.4921, 0.1859, 0.7567]], "relaxed_in": "r²SCAN+U (U = 1.4 eV on Ti and 1 eV on V)", "starting_structure": "a calculated one from the Materials Project"}, "values": {"electron_mass_mₑ": 22, "electron_masses_by_direction_mₑ": {"at 4° from the normal to the ab plane": 16, "at 4° from a": 22, "along b": 38}, "electron_density_of_states_mass_mₑ": 13, "effective_density_of_conduction_states_at_300_K_per_cm3": 1.2e+21, "conduction_bottom_at": "Γ", "distance_to_the_next_conduction_band_of_its_spin_eV": 0.0, "distance_to_the_conduction_bottom_of_the_other_spin_eV": 0.04, "hole_mass_mₑ": 11, "hole_masses_by_direction_mₑ": {"at 5° from the normal to the bc plane": 5.6, "along b": 16, "at 5° from c": 30}, "hole_density_of_states_mass_mₑ": 7.5, "effective_density_of_valence_states_at_300_K_per_cm3": 5.1e+20, "valence_top_at": "near k = (0, 0.68, 0)", "distance_to_the_next_valence_band_of_its_spin_eV": 0.0, "distance_to_the_valence_top_of_the_other_spin_eV": 1.69}, "ground_state": {"method": "r²SCAN+U", "program": "dft", "energy_above_hull_meV_per_atom": 0, "magnetic_order": "ferromagnetic", "kind_of_order_is_decided_in_this_method": false}, "notes_on_the_results": {"notes": ["The gap of these bands, 1.35 eV, is well under HSE06's, 2.59, but HSE06 can overstate the gaps of such compounds, so either may be the nearer.", "The remaining notes are on the crystal's structure and ground state.", "The crystal's relaxation began in space group R3c with 36 atoms in the primitive cell, and didn't keep that symmetry.", "The magnetic order is undecided, since the lowest states are too close to rank with confidence.", "The gap depends on the order: in r²SCAN+U and on the same k-points, another state, with opposed spins and no net moment, has a gap that is 0.05 eV wider."], "on_the_method": {"known_error": "We have no test on magnets or on bands as narrow as its electrons' and holes', whose masses depend strongly on the functional and the U, and whose real carriers often hop as small polarons."}}, "run_times": {"this_property": ["r²SCAN+U single point with band energies, 6 runs (36 atoms, 128 k-points, spin-polarised): from 78 s (bands at 2 k-points) to 6.8 min (bands at 320 k-points) on 16 vCPUs (AMD EPYC), summing to 24 min.", "BoltzTraP2, band interpolation and Boltzmann transport (36 atoms, 18 bands, 360 irreducible k-points): 6 s on 4 vCPUs (Intel Xeon).", "Together these used 6.4 vCPU-hours."]}}